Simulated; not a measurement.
{"material": "amorphous SiO₂/largely crystalline HfO₂ with an oxide layer of 50% Ba and 50% Nd", "family": "dipole layers between amorphous silica and largely crystalline hafnia", "design": {"dopant": "Ba", "codopant": "Nd", "share": 50}, "added_cations_1e14_per_cm2": {"Ba": 3.63, "Nd": 3.63}, "method": "Learned potentials made this structure. NEP89 quenched the two films, and PET-MAD relaxed them, and then, with every mass set to 25 u, melted the middle of the stack at 5000 K, held it at 3200 K for 4.5 ps, cooled it to 1400 K in 9 ps and then to 100 K, and relaxed it. r²SCAN in our DFT code at 500 eV (PAW, Γ point, dipole correction) then relaxed it for up to 12 steps, towards 0.12 eV/Å. Atoms tagged 0 stayed where the potentials put them, and those tagged 2 moved as one body. The undoped stacks' and crystalline oxides' values were calculated beforehand in our DFT code, with the same PAW files. A threshold shift is the vacuum step of a blank, which is the same stack with a layer of HfO₂, less this stack's. The learned potential is poor for open 4f shells, so it melted La in place of Nd, and only the DFT relaxation tells the two apart. There Nd is trivalent, with its 4f electrons held in the core, so their levels are left out of the gap.", "check_against_measurements": "This method missed its check: for six elements, differences between mean shifts were 0.32 V off, where 0.25 was allowed and predicting no change gives 0.44. That supports a large change's direction, and not its size. The other quantities are unchecked. No measured shift was compared for Ba. No measured shift was compared for Nd.", "limits": "There is no silicon channel, gate metal or fixed charge, and the layer was put at the interface by hand. The potentials have no explicit long-range electrostatics. PET-MAD's energies favour large dipoles more than r²SCAN's do, so it probably exaggerates differences between layers. The slab's free faces can set its gap. The melt's height is fixed by an assumed volume for each oxide, which the added thickness mostly repeats.", "note": "This is one small glass. Its step scatters from glass to glass by 0.6 to 1.2 V, depending on the layer, so only the mean of many is a prediction. A state's shares are as our DFT code divides it among the atoms, and another division would give other shares.", "caution": "Some of these results are doubtful; see the notes after them.", "zero_of_the_shifts": "The blank only adds HfO₂ to HfO₂, which should shift nothing, yet its vacuum step lies 0.26 ± 0.05 V from that of the stack with no layer, for an unknown cause. So the zero of these shifts is unsure by about that much, and those from the blank were mostly more negative than the measured ones.", "threshold_shift_of_all_cells_V": {"mean": -1.04, "standard_error": 0.076, "cells": 128, "mean_from_the_stack_with_no_layer": -0.775}, "r2SCAN": {"vacuum_step_hafnia_less_silica_eV": -1.475, "slab_gap_eV": 3.828, "highest_filled_state_shares": {"O": 0.94, "Si": 0.02, "Hf": 0.0, "Nd": 0.02, "Ba": 0.02}, "lowest_empty_state_shares": {"O": 0.4, "Si": 0.0, "Hf": 0.59, "Nd": 0.01, "Ba": 0.0}, "threshold_shift_V": -0.025, "largest_force_left_eV_per_angstrom": 0.082, "dopants": {"Ba": {"effective_coordination_number": 6.37, "oxygen_bond_angstrom": 2.737, "share_of_its_oxygens_on_Si": 0.42, "share_of_its_oxygens_on_Hf": 0.65}, "Nd": {"effective_coordination_number": 5.06, "oxygen_bond_angstrom": 2.405, "share_of_its_oxygens_on_Si": 0.38, "share_of_its_oxygens_on_Hf": 0.62}}, "Si_O_Si_bridges": 43, "oxygens_on_one_Si": 10, "O_O_bonds": 0}, "structure_from_the_learned_potentials": {"cell_angstrom": [10.5, 10.5, 30.0], "elements": "O Si O O O O Si O O O Si O O O Si O O Si O Si O Si O O O Si O Si Si O Si Si O O O O Si O O O O O Si O O O O O Si Si Si Si O O O O O O O O Si O O Si Si Si O O Si O Si O O Hf O Hf Hf Hf Hf O Hf O Hf Hf O O Hf O Hf O Hf O Hf O O Hf O O O Hf O Hf O O O O O O O O O O Hf O O O O O O O O O O O Hf Hf Hf O Hf O O Hf O O O O Hf O Hf O Hf O O O Nd Nd O O O O O O Ba Nd O O Ba O O Ba Nd Ba", "tags": "010100001001101001000101011101000010001111011110110101011011111010010011112211221221121212112222111112212221122121222111122212211112121112222121111111111111111111", "positions_angstrom": [[2.121, 7.28, 5.402], [6.523, 9.148, 10.082], [10.264, 1.556, 8.137], [3.136, 4.572, 10.134], [2.691, 8.242, 7.891], [8.355, 8.876, 6.956], [4.831, 10.38, 6.286], [0.05, 10.174, 6.176], [6.93, 2.078, 12.221], [6.27, 8.581, 8.524], [0.687, 0.964, 6.913], [2.385, 9.102, 11.52], [1.339, 2.721, 10.23], [10.127, 7.461, 5.773], [1.396, 7.81, 11.452], [0.096, 8.623, 8.189], [5.405, 4.219, 6.552], [4.73, 4.947, 10.15], [1.073, 3.748, 7.742], [0.381, 2.865, 8.896], [3.674, 9.359, 5.707], [9.401, 4.786, 10.452], [3.021, 3.514, 5.879], [7.202, 0.096, 10.528], [0.8, 4.905, 5.418], [5.247, 5.84, 12.867], [5.711, 3.723, 10.58], [3.516, 1.392, 16.479], [0.868, 6.426, 5.986], [4.83, 6.069, 11.319], [1.425, 3.586, 6.166], [3.498, 0.993, 8.508], [4.831, 1.484, 5.812], [4.603, 10.494, 7.878], [9.232, 0.811, 12.551], [6.742, 6.724, 6.795], [9.913, 8.779, 6.727], [4.023, 2.496, 8.11], [3.905, 10.268, 16.453], [2.132, 4.073, 12.567], [3.122, 2.202, 15.148], [9.042, 6.305, 10.069], [6.857, 8.356, 7.038], [5.004, 9.136, 10.72], [1.694, 5.325, 15.019], [9.542, 3.7, 9.277], [7.563, 8.17, 10.838], [1.055, 6.288, 7.604], [2.275, 5.457, 13.542], [8.916, 7.414, 11.288], [1.317, 7.613, 8.494], [7.689, 0.621, 12.052], [0.813, 2.128, 5.763], [7.111, 10.198, 13.261], [2.126, 0.716, 7.656], [3.91, 0.339, 12.533], [4.789, 2.173, 17.163], [6.137, 9.443, 6.042], [8.289, 4.167, 11.436], [1.637, 7.16, 9.993], [3.73, 10.033, 11.188], [0.426, 4.958, 11.019], [5.895, 7.125, 13.492], [5.452, 5.758, 7.165], [6.816, 3.599, 11.783], [3.242, 7.932, 6.374], [4.287, 6.706, 6.558], [3.302, 0.626, 10.044], [4.372, 2.923, 6.567], [5.309, 5.519, 8.772], [1.814, 4.144, 10.953], [10.337, 8.28, 11.422], [9.529, 9.084, 18.932], [3.798, 8.518, 17.627], [2.536, 3.425, 22.577], [4.287, 4.839, 23.063], [6.568, 1.97, 18.145], [9.254, 0.672, 19.565], [4.286, 10.086, 23.076], [6.041, 5.951, 22.783], [7.935, 4.672, 17.148], [9.535, 3.421, 22.581], [0.786, 4.836, 23.063], [2.423, 5.612, 19.968], [4.193, 4.78, 20.796], [2.536, 0.699, 22.78], [9.579, 3.742, 20.29], [4.285, 8.712, 24.548], [7.838, 8.691, 17.599], [7.782, 3.464, 24.536], [6.262, 9.016, 20.428], [2.371, 9.82, 18.811], [9.537, 2.17, 24.165], [2.536, 8.673, 22.593], [4.283, 3.467, 24.534], [0.787, 10.085, 23.076], [9.361, 5.177, 15.745], [7.168, 9.043, 15.788], [5.766, 8.652, 18.516], [0.899, 10.132, 17.003], [1.84, 8.283, 16.849], [7.788, 4.837, 23.066], [0.786, 6.271, 24.594], [6.485, 5.208, 15.853], [4.287, 1.028, 24.593], [6.034, 3.427, 22.579], [6.034, 8.674, 22.593], [0.097, 2.023, 20.194], [7.824, 4.669, 20.984], [0.787, 1.027, 24.595], [0.789, 3.465, 24.534], [0.596, 9.773, 20.968], [2.537, 7.418, 24.172], [0.859, 4.671, 20.903], [7.792, 6.271, 24.596], [9.536, 0.694, 22.785], [6.038, 0.699, 22.782], [9.65, 4.55, 18.461], [6.342, 4.203, 18.467], [2.186, 1.428, 17.439], [7.848, 2.651, 16.724], [9.538, 5.949, 22.778], [9.535, 8.67, 22.591], [4.286, 6.272, 24.592], [6.011, 3.898, 20.422], [7.785, 10.084, 23.078], [6.037, 2.175, 24.163], [4.31, 7.113, 16.427], [2.384, 8.803, 20.455], [7.888, 10.111, 20.958], [7.674, 7.594, 20.35], [2.537, 2.175, 24.162], [7.416, 0.159, 18.372], [2.535, 5.951, 22.778], [0.934, 7.209, 20.215], [4.279, 9.713, 20.933], [9.61, 8.101, 20.614], [7.787, 1.026, 24.598], [9.538, 7.417, 24.172], [0.787, 8.712, 24.548], [6.038, 7.42, 24.174], [8.227, 6.775, 17.489], [7.782, 8.711, 24.55], [3.911, 5.492, 13.769], [8.691, 0.211, 14.938], [7.834, 6.793, 14.692], [6.241, 4.549, 12.982], [5.412, 2.125, 19.909], [10.021, 0.87, 17.754], [9.699, 8.881, 16.359], [8.088, 2.371, 19.644], [1.818, 6.77, 12.656], [1.603, 1.295, 13.039], [4.309, 4.875, 16.296], [0.565, 0.488, 15.234], [2.313, 4.929, 18.184], [2.74, 1.833, 20.052], [8.793, 6.742, 12.716], [3.407, 7.356, 19.438], [0.536, 3.099, 16.47], [0.291, 6.6, 16.912], [4.947, 9.311, 14.255]]}, "structure_after_r2SCAN": {"cell_angstrom": [10.5, 10.5, 30.0], "elements": "O Si O O O O Si O O O Si O O O Si O O Si O Si O Si O O O Si O Si Si O Si Si O O O O Si O O O O O Si O O O O O Si Si Si Si O O O O O O O O Si O O Si Si Si O O Si O Si O O Hf O Hf Hf Hf Hf O Hf O Hf Hf O O Hf O Hf O Hf O Hf O O Hf O O O Hf O Hf O O O O O O O O O O Hf O O O O O O O O O O O Hf Hf Hf O Hf O O Hf O O O O Hf O Hf O Hf O O O Nd Nd O O O O O O Ba Nd O O Ba O O Ba Nd Ba", "tags": "010100001001101001000101011101000010001111011110110101011011111010010011112211221221121212112222111112212221122121222111122212211112121112222121111111111111111111", "positions_angstrom": [[2.121, 7.28, 5.402], [6.473, 9.137, 10.094], [10.264, 1.556, 8.137], [3.088, 4.565, 10.084], [2.691, 8.242, 7.891], [8.355, 8.876, 6.956], [4.831, 10.38, 6.286], [0.05, 10.174, 6.176], [6.834, 2.063, 12.217], [6.27, 8.581, 8.524], [0.687, 0.964, 6.913], [2.306, 9.109, 11.508], [1.313, 2.699, 10.234], [10.127, 7.461, 5.773], [1.331, 7.804, 11.442], [0.096, 8.623, 8.189], [5.405, 4.219, 6.552], [4.686, 4.936, 10.13], [1.073, 3.748, 7.742], [0.381, 2.865, 8.896], [3.674, 9.359, 5.707], [9.354, 4.762, 10.443], [3.021, 3.514, 5.879], [7.154, 0.084, 10.529], [0.8, 4.905, 5.418], [5.185, 5.832, 12.85], [5.66, 3.708, 10.554], [3.143, 1.378, 16.409], [0.868, 6.426, 5.986], [4.751, 6.051, 11.304], [1.425, 3.586, 6.166], [3.498, 0.993, 8.508], [4.831, 1.484, 5.812], [4.603, 10.494, 7.878], [9.127, 0.806, 12.588], [6.742, 6.724, 6.795], [9.913, 8.779, 6.727], [4.023, 2.496, 8.11], [3.204, 10.216, 16.23], [2.083, 4.053, 12.529], [2.859, 2.366, 15.17], [8.964, 6.28, 10.1], [6.857, 8.356, 7.038], [4.944, 9.146, 10.715], [1.629, 5.267, 14.971], [9.532, 3.698, 9.252], [7.494, 8.148, 10.857], [1.055, 6.288, 7.604], [2.201, 5.426, 13.494], [8.838, 7.385, 11.326], [1.317, 7.613, 8.494], [7.594, 0.608, 12.065], [0.813, 2.128, 5.763], [6.996, 10.167, 13.248], [2.126, 0.716, 7.656], [3.801, 0.352, 12.534], [4.553, 1.814, 17.11], [6.137, 9.443, 6.042], [8.252, 4.104, 11.416], [1.607, 7.156, 9.992], [3.666, 10.038, 11.189], [0.388, 4.949, 10.989], [5.777, 7.157, 13.451], [5.452, 5.758, 7.165], [6.759, 3.581, 11.761], [3.242, 7.932, 6.374], [4.287, 6.706, 6.558], [3.264, 0.628, 10.036], [4.372, 2.923, 6.567], [5.309, 5.519, 8.772], [1.78, 4.136, 10.924], [10.269, 8.248, 11.419], [9.308, 9.095, 18.747], [3.43, 8.486, 17.497], [2.23, 3.537, 22.427], [3.98, 4.951, 22.913], [6.299, 1.937, 18.074], [9.079, 0.71, 19.464], [3.98, 10.198, 22.926], [5.735, 6.063, 22.633], [7.613, 4.603, 16.925], [9.229, 3.533, 22.431], [0.48, 4.948, 22.913], [2.104, 5.699, 19.847], [3.884, 4.856, 20.641], [2.23, 0.811, 22.63], [9.288, 3.796, 20.136], [3.979, 8.824, 24.398], [7.542, 8.635, 17.599], [7.476, 3.576, 24.386], [5.944, 9.342, 20.147], [2.047, 9.884, 18.676], [9.231, 2.282, 24.015], [2.229, 8.785, 22.443], [3.977, 3.579, 24.384], [0.481, 10.197, 22.926], [9.083, 5.167, 15.612], [6.918, 9.079, 15.789], [5.358, 8.705, 18.341], [0.644, 10.066, 16.899], [1.468, 8.165, 16.9], [7.482, 4.949, 22.916], [0.48, 6.383, 24.444], [6.199, 5.222, 15.699], [3.981, 1.14, 24.443], [5.727, 3.539, 22.429], [5.728, 8.786, 22.443], [-0.125, 2.108, 20.044], [7.523, 4.753, 20.814], [0.481, 1.139, 24.445], [0.483, 3.577, 24.384], [0.244, 9.893, 20.799], [2.231, 7.53, 24.022], [0.53, 4.771, 20.766], [7.486, 6.383, 24.447], [9.23, 0.806, 22.635], [5.732, 0.811, 22.633], [9.352, 4.611, 18.316], [6.026, 4.154, 18.288], [1.864, 1.541, 17.41], [7.546, 2.562, 16.59], [9.232, 6.061, 22.629], [9.228, 8.782, 22.442], [3.98, 6.384, 24.442], [5.704, 3.994, 20.27], [7.479, 10.196, 22.928], [5.731, 2.287, 24.014], [3.991, 7.128, 16.285], [2.045, 8.889, 20.316], [7.735, 10.16, 20.858], [7.32, 7.836, 19.96], [2.231, 2.287, 24.012], [6.992, 0.069, 18.518], [2.229, 6.063, 22.628], [0.584, 7.302, 20.089], [3.957, 9.865, 20.77], [9.247, 8.209, 20.484], [7.481, 1.138, 24.448], [9.232, 7.529, 24.022], [0.481, 8.824, 24.398], [5.732, 7.532, 24.024], [7.905, 6.739, 17.328], [7.476, 8.823, 24.4], [3.838, 5.454, 13.734], [8.503, 0.192, 14.953], [7.645, 6.898, 14.702], [6.19, 4.556, 12.94], [5.185, 2.176, 19.847], [9.676, 0.821, 17.578], [9.433, 8.8, 16.209], [7.876, 2.378, 19.492], [1.767, 6.756, 12.632], [1.402, 1.221, 12.949], [3.961, 4.917, 16.148], [0.342, 0.459, 15.141], [1.995, 5.031, 18.062], [2.49, 1.917, 19.922], [8.705, 6.749, 12.765], [3.078, 7.434, 19.356], [0.288, 3.099, 16.24], [-0.114, 6.551, 16.979], [4.793, 9.326, 14.255]]}, "notes_on_the_results": {"known_limit": "Where our DFT code holds a lanthanide's 4f shell in the core, it uses pslibrary's PAW files with an added f projector. That projector was set by agreement with VASP, so a repeat in VASP isn't wholly independent. "}, "run_times": ["melt and quench of 2 cells with the learned potential PET-MAD, 64 runs (162 atoms): 2,136 to 4,537 s each on 4 vCPUs (AMD EPYC, Intel Xeon).", "r²SCAN relaxation in our DFT code, 128 runs (162 atoms): 134 to 1,223 s each on 16 vCPUs (AMD EPYC, Intel Xeon).", "HSE06 single point in our DFT code, 4 runs (162 atoms): 414 to 756 s each on 16 vCPUs (AMD EPYC, Intel Xeon)."]}